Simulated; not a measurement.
{"formula": "Na2BiInO4", "space_group": "P2/m", "property": "effective masses", "method": {"name": "r²SCAN without spin–orbit coupling or phonons, as the bare bands' conductivity masses, averaged over each edge's carriers at 300 K", "program": "The DFT code and BoltzTraP2 26.3.1", "known_error": "Without spin–orbit coupling, masses in compounds of Tl, Pb, Bi, Po or At can be far off, and in our tests on two lead chalcogenides were about four times the measured ones or more."}, "notes": ["A carrier's mass is the harmonic mean over directions.", "The distance to the next band is the least at one k-point, among the states within 0.1 eV of the edge.", "Spin–orbit coupling on its heavy atoms can change the masses markedly.", "Coordinates of k are in the reciprocal axes of the conventional cell.", "The remaining notes are on the crystal's structure and ground state.", "The gap of an oxide of Zn, Cd, In or tetravalent Sn in r²SCAN is often half the real one.", "With spin–orbit coupling a gap in r²SCAN is usually too narrow, so it needn't be nearer the real one than the gap without."], "structure": {"cell": {"a": 5.903, "b": 3.37, "c": 5.858, "beta": 109.58}, "sites": [["Na", "1a", 0, 0, 0], ["Na", "1e", 0.5, 0.5, 0], ["Bi", "1f", 0, 0.5, 0.5], ["In", "1g", 0.5, 0, 0.5], ["O", "2m", 0.2648, 0, 0.7252], ["O", "2n", 0.2761, 0.5, 0.2834]], "relaxed_in": "r²SCAN", "starting_structure": "a calculated one from the Alexandria database"}, "values": {"electron_mass_mₑ": 0.6, "electron_masses_by_direction_mₑ": {"along a": 0.41, "along b": 0.42, "normal to the ab plane": 6.0}, "electron_density_of_states_mass_mₑ": 1.0, "effective_density_of_conduction_states_at_300_K_per_cm3": 2.6e+19, "conduction_bottom_at": "zone-boundary point k = (0, 0, 0.5)", "distance_to_the_next_conduction_band_eV": 0.67, "hole_mass_mₑ": 2.3, "hole_masses_by_direction_mₑ": {"at 3° from a": 0.98, "along b": 4.9, "at 3° from the normal to the ab plane": 13}, "hole_density_of_states_mass_mₑ": 4.2, "effective_density_of_valence_states_at_300_K_per_cm3": 2.1e+20, "valence_top_at": "zone-boundary point k = (0, 0.5, 0)", "distance_to_the_next_valence_band_eV": 1.57}, "ground_state": {"method": "r²SCAN", "program": "dft", "energy_above_hull_meV_per_atom": 81, "magnetic_order": "none"}, "run_times": {"this_property": ["r²SCAN single point with band energies (8 atoms, 80 k-points, bands at 134 k-points): 10 s on 4 vCPUs (Intel Xeon).", "r²SCAN single point with band energies, 4 runs (8 atoms, 80 k-points): from 8 s to 9 s (both of those: bands at 320 k-points) on 16 vCPUs (Intel Xeon), summing to 35 s.", "BoltzTraP2, band interpolation and Boltzmann transport (8 atoms, 3 bands, 649 irreducible k-points): 6 s on 4 vCPUs (AMD EPYC).", "Together these used 10 vCPU-minutes."]}}